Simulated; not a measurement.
{"material": "Zr₅Ge₃ on 6H-SiC(000-1)", "family": "contacts to silicon carbide", "design": {"semiconductor": "6H-SiC", "face": "(000-1)", "contact": "Zr5Ge3"}, "name": "Zr₅Ge₃ on 6H-SiC(000-1)", "semiconductor": "6H-SiC", "semiconductor_face": "(000-1)", "contact": "Zr5Ge3", "contact_structure": "Mn₅Si₃ type", "contact_space_group": "P6_3/mcm", "spin": "none, so any magnetic order is left out", "terminating_element": null, "segregated_element": null, "method": "Periodic cells of alternating semiconductor and contact, each with two interfaces and its own orientation of the contact, which takes the strain. The learned potential PET-MAD chose each cell's endings and arrangement. Our DFT code then relaxed all but the semiconductor's middle in r²SCAN (PAW, 480 eV). A barrier joins r²SCAN's Fermi level to the bulk's HSE06 band edges through the electrostatic potential in that middle, with spin–orbit coupling in the valence edge. It is the named face's, and the interface energy is the mean of that face's and the opposite one's. The interface energy is against the bulk semiconductor and the strained contact, whose strain energy is the learned potential's, at the chemical potentials given, which are in the middle of any range that is left free, and against the pure element for any added atoms. That with no reservoir has each cell at the potentials that favour it least, of those that the two crystals allow. A relaxation has settled once its forces are under 0.12 eV/Å and the next step promises under 0.03 eV, or once they are under 0.35 eV/Å and two steps have gained under 0.03 eV.", "check_against_measurements": {"summary": "This method failed its comparison with measurements on such contacts. Against 8 published barriers of cleanly laid or reacted contacts on bare 6H-SiC, it was 0.39 eV off (root mean square), and 0.18 eV too high on average. Seven more, on oxygen-covered 3C-SiC, were 0.71 eV too low. Over all 15, the difference between two contacts was 0.51 eV off, which is worse than the 0.41 eV of predicting none, and had the right sign in only 12 of 23 pairs that differ by 0.2 eV or more. Most compounds, and interface energies, are unchecked. The calculated gaps are 0.11 to 0.14 eV under the measured ones in Hara's thesis (Kyoto University). So these values are this method's, and aren't known to be a real contact's.", "properties": {}}, "notes": ["with one cell, the barrier is that of the arrangement found, and another search could give a different one", "on this polar face the barrier is rough, as the potential's slope in the semiconductor's middle is followed in a straight line to the face", "every interface is clean and at 0 K; the search lets the outer 3 to 4 Å of each crystal mix, which for a reactive metal can take up most or all of the contact, as that may be only 11 Å thick", "the search is short and can miss the lowest arrangement, and the barriers have no image lowering or band bending", "the k-mesh is shifted to leave out the zone's centre, so states at a band's very edge aren't sampled; a negative barrier means that the Fermi level lies in the band, and its size is rough", "VASP supplied the band edges' small steps from the k-mesh to the true extrema, and the spin–orbit shift", "the search could add or remove outer atoms, so the element that meets the contact needn't be the one that usually ends this face"], "electron_barrier_eV": 0.93, "hole_barrier_eV": 1.98, "hse06_band_gap_eV": 2.91, "interface_energy_J_per_m2": 1.92, "interface_energy_with_no_reservoir_J_per_m2": 2.0, "values_are": "means over the cells", "cells_without_a_result": 0, "barrier_standard_error_eV": 0.27, "barrier_standard_error_is": "from the 0.27 eV by which such a contact's cells usually scatter", "chemical_potentials_against_the_elements_eV": {"Si": -0.36, "C": -0.36, "Zr": -0.71, "Ge": -1.18}, "cells": [{"contact_face": "(0001)", "contact_strains_percent": [0.7, 0.7], "area_angstrom2": 57.4, "formula": "C63Ge14Si64Zr23", "electron_barrier_eV": 0.93, "hole_barrier_eV": 1.98, "interface_energy_J_per_m2": 1.92, "rough_electron_barrier_at_the_opposite_face_eV": 0.82, "k_mesh": [4, 4, 1], "largest_force_eV_per_angstrom": 0.07, "relaxation_settled": true, "thickest_mixed_layer_angstrom": 0.1, "contact_atoms": 37, "contact_atoms_over_3.6_angstrom_from_the_semiconductors": 21, "structure_from_the_learned_potential": {"lattice_angstrom": [[6.153, 5.329, 0.0], [-7.692, 2.664, 0.0], [-1.58, 0.857, 35.768]], "species": ["Zr", "Zr", "Zr", "Ge", "Ge", "Ge", "Zr", "Zr", "Ge", "Si", "Ge", "Zr", "Zr", "Zr", "Si", "Si", "Si", "Si", "Si", "Si", "Si", "C", "C", "C", "C", "C", "C", "C", "Si", "Si", "Si", "Si", "Si", "Si", "Si", "C", "C", "C", "C", "C", "C", "C", "Si", "Si", "Si", "Si", "Si", "Si", "Si", "C", "C", "C", "C", "C", "C", "C", "Si", "Si", "Si", "Si", "Si", "Si", "Si", "C", "C", "C", "C", "C", "C", "C", "Si", "Si", "Si", "Si", "Si", "Si", "Si", "C", "C", "C", "C", "C", "C", "C", "Si", "Si", "Si", "Si", "Si", "Si", "Si", "C", "C", "C", "C", "C", "C", "C", "Si", "Si", "Si", "Si", "Si", "Si", "Si", "C", "C", "C", "C", "C", "C", "C", "Si", "Si", "Si", "Si", "Si", "Si", "Si", "C", "C", "C", "C", "C", "C", "C", "Si", "Si", "Si", "Si", "Si", "Si", "Si", "C", "C", "C", "C", "C", "C", "C", "Zr", "Zr", "Zr", "Ge", "Ge", "Ge", "Zr", "Zr", "Ge", "Ge", "Ge", "Zr", "Zr", "Zr", "Zr", "Zr", "Ge", "Ge", "Ge", "Zr", "Zr", "Zr", "Zr", "Zr"], "cartesian_positions_angstrom": [[-1.507, 4.02, -15.298], [1.975, 4.686, -15.295], [-0.354, 7.377, -15.266], [0.646, 2.232, -15.202], [-3.708, 2.109, -15.196], [-2.972, 6.397, -15.193], [-1.476, 0.921, -13.647], [-4.604, 4.456, -13.587], [-2.378, 3.315, -12.64], [-6.682, 3.124, -12.632], [3.034, 4.298, -12.629], [1.569, 6.62, -12.539], [0.359, 3.356, -12.534], [-1.824, 6.081, -12.526], [-4.625, 4.439, -10.456], [0.025, 1.712, -10.385], [-0.047, 7.163, -10.371], [-1.554, 4.377, -10.365], [1.609, 4.464, -10.363], [4.552, 4.449, -10.366], [-3.037, 1.83, -10.367], [-1.561, 6.2, -9.838], [0.032, 3.538, -9.838], [1.534, 6.255, -9.832], [-1.537, 0.89, -9.763], [-3.095, 3.569, -9.706], [-6.14, 3.564, -9.702], [3.077, 3.532, -9.7], [0.017, 3.542, -7.898], [-1.554, 6.21, -7.897], [1.54, 6.239, -7.895], [-1.538, 0.89, -7.865], [-3.082, 3.559, -7.841], [-6.149, 3.557, -7.838], [3.077, 3.547, -7.838], [0.001, 5.329, -7.3], [-1.526, 2.67, -7.263], [3.067, 5.34, -7.263], [-1.542, 7.981, -7.262], [-4.614, 2.663, -7.234], [1.534, 2.667, -7.233], [-3.072, 5.334, -7.234], [-4.614, 2.662, -5.341], [-3.072, 5.331, -5.341], [-1.531, 2.666, -5.354], [0.001, 5.33, -5.368], [-0.002, -0.005, -5.353], [1.535, 2.667, -5.341], [3.073, 5.334, -5.354], [-6.156, 3.551, -4.722], [3.077, 3.556, -4.723], [-3.073, 3.55, -4.723], [-1.533, 6.215, -4.724], [-1.538, 0.888, -4.727], [-0.0, 3.558, -4.724], [1.535, 6.215, -4.724], [-6.153, 3.553, -2.831], [3.077, 3.553, -2.831], [-3.077, 3.553, -2.831], [-1.538, 6.217, -2.831], [-1.538, 0.888, -2.831], [0.0, 3.553, -2.831], [1.538, 6.217, -2.831], [0.0, 1.776, -2.204], [1.538, 4.441, -2.204], [-4.615, 4.441, -2.204], [4.615, 4.441, -2.204], [-3.077, 1.776, -2.204], [-1.538, 4.441, -2.204], [0.0, 7.105, -2.204], [0.0, 1.776, -0.317], [1.538, 4.441, -0.317], [-4.615, 4.441, -0.317], [4.615, 4.441, -0.317], [-3.077, 1.776, -0.317], [-1.538, 4.441, -0.317], [0.0, 7.105, -0.317], [-4.615, 2.664, 0.307], [-3.077, 5.329, 0.307], [-1.538, 2.664, 0.307], [0.0, 5.329, 0.307], [0.0, 0.0, 0.307], [1.538, 2.664, 0.307], [3.077, 5.329, 0.307], [-4.615, 2.664, 2.2], [-3.077, 5.329, 2.2], [-1.538, 2.664, 2.2], [0.0, 5.329, 2.2], [0.0, 0.0, 2.2], [1.538, 2.664, 2.2], [3.077, 5.329, 2.2], [0.0, 1.776, 2.831], [1.538, 4.441, 2.831], [-4.615, 4.441, 2.831], [4.615, 4.441, 2.831], [-3.077, 1.776, 2.831], [-1.538, 4.441, 2.831], [0.0, 7.105, 2.831], [-0.0, 1.773, 4.72], [1.537, 4.439, 4.72], [-4.614, 4.44, 4.72], [4.615, 4.44, 4.714], [-3.077, 1.774, 4.721], [-1.541, 4.438, 4.714], [0.001, 7.102, 4.715], [-6.151, 3.546, 5.347], [3.079, 3.555, 5.347], [-3.076, 3.55, 5.353], [-1.539, 6.215, 5.338], [-1.539, 0.885, 5.353], [-0.006, 3.551, 5.346], [1.537, 6.215, 5.353], [-1.538, 6.214, 7.213], [1.537, 6.218, 7.241], [-1.542, 0.882, 7.241], [-3.072, 3.549, 7.241], [-0.011, 3.549, 7.23], [3.081, 3.56, 7.23], [-6.147, 3.54, 7.23], [-0.015, 5.329, 7.853], [-3.067, 5.337, 7.853], [-1.534, 7.976, 7.853], [1.538, 2.661, 7.817], [3.071, 5.333, 7.88], [-1.542, 2.653, 7.879], [-4.606, 2.662, 7.88], [-3.072, 5.339, 9.743], [-0.013, 5.322, 9.744], [-1.527, 7.98, 9.743], [-1.522, 2.615, 9.786], [-4.582, 2.697, 9.786], [3.03, 5.334, 9.787], [1.539, 2.661, 9.681], [0.029, 3.534, 10.37], [3.051, 3.532, 10.371], [-6.154, 3.58, 10.37], [1.477, 6.236, 10.407], [-1.526, 0.818, 10.405], [-3.024, 3.591, 10.406], [-1.538, 6.213, 10.517], [-6.182, 2.155, 12.237], [-1.188, 4.271, 12.238], [4.298, 4.218, 12.24], [-0.79, 1.348, 12.362], [-3.853, 3.963, 12.369], [1.572, 5.33, 12.369], [1.538, 2.658, 12.42], [-3.073, 1.774, 13.667], [3.147, 4.562, 14.948], [-5.31, 2.986, 14.943], [-0.908, 3.104, 14.945], [-0.4, 0.212, 15.0], [0.39, 5.569, 14.999], [-3.059, 4.874, 14.999], [1.541, 2.662, 16.192], [-3.075, 1.774, 16.405], [-0.575, 1.325, 17.733], [-3.937, 4.166, 17.728], [1.436, 5.163, 17.73], [-6.112, 2.25, 17.746], [-1.151, 4.169, 17.738], [4.184, 4.24, 17.75], [1.541, 2.662, 19.157], [-3.075, 1.775, 19.161]]}, "structure_relaxed_in_r2scan": {"lattice_angstrom": [[6.153, 5.329, 0.0], [-7.692, 2.664, 0.0], [-1.572, 0.853, 35.816]], "species": ["Zr", "Zr", "Zr", "Ge", "Ge", "Ge", "Zr", "Zr", "Ge", "Si", "Ge", "Zr", "Zr", "Zr", "Si", "Si", "Si", "Si", "Si", "Si", "Si", "C", "C", "C", "C", "C", "C", "C", "Si", "Si", "Si", "Si", "Si", "Si", "Si", "C", "C", "C", "C", "C", "C", "C", "Si", "Si", "Si", "Si", "Si", "Si", "Si", "C", "C", "C", "C", "C", "C", "C", "Si", "Si", "Si", "Si", "Si", "Si", "Si", "C", "C", "C", "C", "C", "C", "C", "Si", "Si", "Si", "Si", "Si", "Si", "Si", "C", "C", "C", "C", "C", "C", "C", "Si", "Si", "Si", "Si", "Si", "Si", "Si", "C", "C", "C", "C", "C", "C", "C", "Si", "Si", "Si", "Si", "Si", "Si", "Si", "C", "C", "C", "C", "C", "C", "C", "Si", "Si", "Si", "Si", "Si", "Si", "Si", "C", "C", "C", "C", "C", "C", "C", "Si", "Si", "Si", "Si", "Si", "Si", "Si", "C", "C", "C", "C", "C", "C", "C", "Zr", "Zr", "Zr", "Ge", "Ge", "Ge", "Zr", "Zr", "Ge", "Ge", "Ge", "Zr", "Zr", "Zr", "Zr", "Zr", "Ge", "Ge", "Ge", "Zr", "Zr", "Zr", "Zr", "Zr"], "cartesian_positions_angstrom": [[-1.522, 3.995, -15.295], [1.979, 4.677, -15.274], [-0.373, 7.361, -15.235], [0.646, 2.216, -15.216], [-3.739, 2.115, -15.23], [-2.981, 6.38, -15.227], [-1.506, 0.919, -13.702], [-4.6, 4.454, -13.558], [-2.384, 3.295, -12.661], [-6.718, 3.162, -12.631], [3.02, 4.301, -12.654], [1.548, 6.621, -12.55], [0.337, 3.375, -12.533], [-1.827, 6.089, -12.536], [-4.616, 4.436, -10.51], [0.037, 1.7, -10.385], [-0.059, 7.154, -10.39], [-1.538, 4.372, -10.378], [1.608, 4.48, -10.371], [4.54, 4.446, -10.371], [-3.032, 1.838, -10.376], [-1.571, 6.195, -9.824], [0.045, 3.531, -9.828], [1.535, 6.266, -9.818], [-1.536, 0.888, -9.766], [-3.08, 3.572, -9.703], [-6.133, 3.552, -9.697], [3.067, 3.535, -9.699], [0.019, 3.54, -7.891], [-1.554, 6.21, -7.89], [1.541, 6.241, -7.888], [-1.537, 0.889, -7.872], [-3.08, 3.56, -7.848], [-6.144, 3.555, -7.845], [3.076, 3.543, -7.846], [0.002, 5.328, -7.289], [-1.526, 2.668, -7.254], [3.07, 5.336, -7.255], [-1.54, 7.983, -7.253], [-4.611, 2.664, -7.227], [1.537, 2.664, -7.226], [-3.072, 5.332, -7.227], [-4.613, 2.662, -5.342], [-3.073, 5.331, -5.342], [-1.532, 2.665, -5.354], [0.001, 5.328, -5.365], [-0.002, -0.005, -5.353], [1.536, 2.666, -5.342], [3.074, 5.334, -5.354], [-6.155, 3.551, -4.718], [3.077, 3.556, -4.719], [-3.073, 3.551, -4.718], [-1.534, 6.216, -4.721], [-1.538, 0.888, -4.723], [0.0, 3.557, -4.721], [1.536, 6.214, -4.722], [-6.153, 3.553, -2.831], [3.077, 3.553, -2.831], [-3.077, 3.553, -2.831], [-1.538, 6.217, -2.831], [-1.538, 0.888, -2.831], [0.0, 3.553, -2.831], [1.538, 6.217, -2.831], [0.0, 1.776, -2.204], [1.538, 4.441, -2.204], [-4.615, 4.441, -2.204], [4.615, 4.441, -2.204], [-3.077, 1.776, -2.204], [-1.538, 4.441, -2.204], [0.0, 7.105, -2.204], [0.0, 1.776, -0.317], [1.538, 4.441, -0.317], [-4.615, 4.441, -0.317], [4.615, 4.441, -0.317], [-3.077, 1.776, -0.317], [-1.538, 4.441, -0.317], [0.0, 7.105, -0.317], [-4.615, 2.664, 0.307], [-3.077, 5.329, 0.307], [-1.538, 2.664, 0.307], [0.0, 5.329, 0.307], [0.0, 0.0, 0.307], [1.538, 2.664, 0.307], [3.077, 5.329, 0.307], [-4.615, 2.664, 2.2], [-3.077, 5.329, 2.2], [-1.538, 2.664, 2.2], [0.0, 5.329, 2.2], [0.0, 0.0, 2.2], [1.538, 2.664, 2.2], [3.077, 5.329, 2.2], [0.0, 1.776, 2.831], [1.538, 4.441, 2.831], [-4.615, 4.441, 2.831], [4.615, 4.441, 2.831], [-3.077, 1.776, 2.831], [-1.538, 4.441, 2.831], [0.0, 7.105, 2.831], [0.0, 1.776, 4.72], [1.538, 4.442, 4.72], [-4.614, 4.441, 4.72], [4.616, 4.443, 4.715], [-3.076, 1.776, 4.721], [-1.54, 4.441, 4.715], [0.002, 7.104, 4.715], [-6.151, 3.548, 5.344], [3.081, 3.557, 5.344], [-3.076, 3.553, 5.351], [-1.538, 6.217, 5.336], [-1.538, 0.888, 5.352], [-0.005, 3.554, 5.343], [1.539, 6.217, 5.352], [-1.538, 6.218, 7.218], [1.538, 6.221, 7.243], [-1.539, 0.885, 7.242], [-3.072, 3.553, 7.242], [-0.01, 3.556, 7.229], [3.085, 3.562, 7.229], [-6.148, 3.543, 7.229], [-0.012, 5.333, 7.853], [-3.066, 5.339, 7.854], [-1.534, 7.981, 7.853], [1.539, 2.666, 7.808], [3.074, 5.337, 7.877], [-1.542, 2.657, 7.876], [-4.605, 2.665, 7.875], [-3.073, 5.338, 9.751], [-0.007, 5.328, 9.749], [-1.528, 7.99, 9.749], [-1.521, 2.627, 9.784], [-4.589, 2.699, 9.783], [3.037, 5.337, 9.786], [1.539, 2.665, 9.662], [0.031, 3.541, 10.36], [3.05, 3.534, 10.363], [-6.154, 3.588, 10.356], [1.488, 6.231, 10.402], [-1.519, 0.84, 10.408], [-3.04, 3.592, 10.407], [-1.537, 6.22, 10.505], [-6.191, 2.199, 12.264], [-1.154, 4.269, 12.263], [4.273, 4.196, 12.261], [-0.806, 1.358, 12.387], [-3.847, 3.945, 12.392], [1.573, 5.353, 12.389], [1.54, 2.665, 12.341], [-3.075, 1.766, 13.724], [3.138, 4.533, 14.989], [-5.333, 2.97, 14.986], [-0.9, 3.086, 15.0], [-0.42, 0.194, 15.01], [0.408, 5.543, 15.024], [-3.056, 4.853, 15.021], [1.54, 2.635, 16.237], [-3.095, 1.762, 16.431], [-0.587, 1.328, 17.788], [-3.944, 4.152, 17.78], [1.427, 5.139, 17.782], [-6.134, 2.22, 17.775], [-1.164, 4.189, 17.79], [4.188, 4.225, 17.784], [1.541, 2.642, 19.222], [-3.091, 1.761, 19.202]]}}], "notes_on_the_results": {"notes": ["the search could add or remove atoms at the chemical potentials given, as if from a reservoir, and the interface energy includes what that gained; had the two crystals been their only source, with pure elements left over, the same cells would give 2.00 J/m², or less if those elements reacted in turn"]}, "run_times": ["structure search with the learned potential PET-MAD (164 atoms): 881 s on 16 vCPUs (AMD EPYC).", "r²SCAN relaxation in our DFT code (164 atoms): 103 s on 16 vCPUs (AMD EPYC).", "r²SCAN single point in our DFT code (164 atoms): 308 s on 16 vCPUs (AMD EPYC)."]}